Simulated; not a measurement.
{"formula": "SrRhAsO6", "space_group": "P312", "property": "electric field gradients and quadrupole couplings", "method": {"name": "r²SCAN", "program": "dft", "known_error": "In our tests on 74 crystals, none a known magnet or with a U, 83 quadrupole couplings lay typically 10% from the measured ones, but small ones can be far off, and in four salts with nearly degenerate d orbitals Fe's Mössbauer splittings were mostly 1.6 to 3 times too large."}, "notes": ["The gradients are for atoms at rest. Vzz is the tensor's principal value of largest size. A coupling is the size of eQVzz/h, for the isotope's tabulated quadrupole moment Q (Stone, IAEA, INDC(NDS)-0833, 2021).", "The gradients are those of the magnetic state, whose order, uneven filling of the orbitals or slight distortion can give a site a gradient or an asymmetry that the structure's symmetry forbids. Where it makes a site's atoms differ, the largest is given. An NQR line leaves out the hyperfine field of that order, which would split it.", "The remaining notes are on the crystal's structure and ground state.", "r²SCAN can choose the wrong magnetic order, or give one to a crystal that really has none."], "caution": "Some of these results are doubtful; see the notes after them.", "values": {"sites": {"Sr": {"Vzz_1e21_V_per_m2": -5.43, "asymmetry": 0.0, "isotope": "87Sr", "quadrupole_coupling_size_MHz": 40.1, "highest_NQR_line_MHz": 6.68}, "Rh": {"Vzz_1e21_V_per_m2": -15.6, "asymmetry": 0.0}, "As": {"Vzz_1e21_V_per_m2": 1.89, "asymmetry": 0.0, "Vzz_axis": "along c", "isotope": "75As", "quadrupole_coupling_size_MHz": 14.2, "highest_NQR_line_MHz": 7.12}, "O": {"Vzz_1e21_V_per_m2": -8.35, "asymmetry": 0.94, "isotope": "17O", "quadrupole_coupling_size_MHz": 5.17, "highest_NQR_line_MHz": 1.38}}}, "structure": {"cell": {"a": 5.034, "c": 5.398}, "sites": [["Sr", "1a", 0, 0, 0], ["Rh", "1d", "1/3", "2/3", 0.5], ["As", "1f", "2/3", "1/3", 0.5], ["O", "6l", 0.3897, 0.0164, 0.3043]], "relaxed_in": "r²SCAN", "starting_structure": "a calculated one from the Alexandria database"}, "ground_state": {"method": "r²SCAN", "program": "dft", "energy_above_hull_meV_per_atom": 89, "magnetic_order": "antiferromagnetic"}, "notes_on_the_results": {"notes": ["By Löwdin's projections, As's p orbital along the axis of Vzz holds 0.64 electrons, and the two across it 0.67 each on average. These counts move charge from anions to cations, so they compare only between sites with like neighbours, and to about 0.03 electron. In our tests an imbalance of under 0.2 electron followed the gradient poorly.", "Where the asymmetry is near 1, Vzz's sign and axis say little.", "The remaining notes are on the crystal's structure and ground state.", "Without a U, the gap in r²SCAN of a compound with moments on an open d shell can be several times too narrow.", "The ground state leaves out spin–orbit coupling, which is strong on Rh, and can change or remove the moments, and with them the order and any gap."]}, "run_times": {"this_property": ["r²SCAN single point with electric field gradients (18 atoms, 256 k-points, spin-polarised): 17 s on 16 vCPUs (AMD EPYC).", "r²SCAN single point (18 atoms, 256 k-points, spin-polarised): 20 s on 16 vCPUs (AMD EPYC).", "Together these used 9.9 vCPU-minutes."]}}